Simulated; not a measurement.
{"formula": "Fr2PoSe2", "space_group": "Cmc2_1", "property": "Bader charges", "method": {"name": "r²SCAN+rVV10, with Bader's analysis of the density", "program": "our DFT code", "known_error": "In our tests on over 100 crystals, our DFT code's and VASP's mean charges of an element differed by 0.01 e in the median, and by about 0.3 e at most, in perchlorates, where our DFT code's match a calculation with all the electrons."}, "notes": ["A Bader charge is not an oxidation state: in a salt it's usually smaller, and in an alloy it also counts how the atoms share the space.", "Our own script averages the atoms' charges, and gives any maximum of the density on a bond between two like atoms of a non-metal or metalloid to those atoms.", "The values leave out spin–orbit coupling.", "The remaining notes are on the crystal's structure and ground state.", "Nearly all the compounds of Fr and Po from which the hull is built are copies of like elements' compounds, so a missing competing phase is likelier than usual.", "Without spin–orbit coupling, the gap in r²SCAN+rVV10 of a compound of Pb, Bi or Po can be far wider than the real one, as it is in PbTe and Bi₂Te₃.", "With spin–orbit coupling a gap in r²SCAN+rVV10 is usually too narrow, so it needn't be nearer the real one than the gap without."], "structure": {"cell": {"a": 5.229, "b": 22.118, "c": 7.517}, "sites": [["Fr", "4a", 0, 0.0243, 0], ["Fr", "4a", 0, 0.2015, 0.2561], ["Po", "4a", 0, 0.3756, 0.1453], ["Se", "4a", 0, 0.1656, 0.742], ["Se", "4a", 0, 0.4194, 0.8124]], "relaxed_in": "r²SCAN+rVV10", "starting_structure": "a guess, made by putting other elements into another crystal's structure, with its cell estimated from like compounds, by learned potentials and a fit to DFT's volumes"}, "values": {"mean_charges_e": {"Fr": 0.78, "Po": 0.32, "Se": -0.94}, "mean_basin_volumes_Å3": {"Fr": 44.2, "Po": 41.2, "Se": 42.9}}, "ground_state": {"method": "r²SCAN+rVV10", "program": "our DFT code", "energy_above_hull_meV_per_atom": 16, "magnetic_order": "none"}, "run_times": {"this_property": ["Our DFT code, r²SCAN+rVV10 single point with Bader charges (10 atoms, 135 k-points): 86 s on 4 vCPUs (Intel Xeon)."]}}